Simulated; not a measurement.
{"formula": "Al4Cr2O9", "space_group": "P-3c1", "property": "surface energy and band edges", "of": {"face": "(0 1 -1 1)", "termination": "half a plane of O, with Al at 0.21 Å, half a plane of O at 0.57 Å and O at 0.72 Å beneath it as cut"}, "method": {"name": "r²SCAN+U (U = 1 eV on Cr) on a slab, with HSE06 for the band edges that are marked so", "program": "dft", "known_error": "Magnets with a gap are untested, and on ten faces of other crystals ionisation energies were on average 0.8 eV too low in r²SCAN and 0.4 eV off in HSE06, and up to 1.7 and 1.1 too low. No slab in those tests had a U."}, "notes": ["The slab was started in the crystal's magnetic order, and no other was tried at the face.", "The band edges are the crystal's own, and leave out the face's states in the gap.", "The moments are sizes, for each element's outermost atoms, however deep those lie. Each is within a sphere whose radius is about 0.4 of its atom's shortest bond, so a change in that bond at the face changes the value by that alone.", "The cut isn't flat, but goes round some atoms.", "The cut breaks 17.9 Al–O (1.86 to 1.97 Å) and 3.0 Cr–O (1.96 Å) bonds per nm², for the two new faces together.", "With a U, the d or f electrons at a face may have several states, and no other was sought.", "The slab is bare and stoichiometric. A learned potential (PET-OMat) chose its cut and starting positions, from which r²SCAN+U relaxed it, with its middle held. A reconstruction may have been missed.", "The remaining notes are on the crystal's structure and ground state.", "In our tests on oxides, the gap in r²SCAN with a U missed measured ones by 0.5 eV on average, and was about as often too wide as too narrow.", "r²SCAN+U can choose the wrong magnetic order, or give one to a crystal that really has none."], "values": {"surface_energy_J_per_m2": 2.12, "ionisation_energy_eV": 6.31, "electron_affinity_eV": 2.44, "ionisation_energy_hse06_eV": 7.21, "electron_affinity_hse06_eV": 1.82, "gap_at_face_eV": 1.39, "filled_surface_states_above_valence_top_eV": 0.92, "empty_surface_states_below_conduction_bottom_eV": 1.57, "tensile_surface_stress_averaged_over_directions_N_per_m": 0.0, "outer_atoms_move_out_from_slab_middle_A": {"O": -0.04}, "moment_within_spheres_of_topmost_atoms_μB": {"Cr": 2.33}, "their_moment_within_spheres_in_the_crystal_μB": {"Cr": 2.41}}, "structure": {"cell": {"a": 4.843, "c": 13.16}, "sites": [["Al", "4d", "1/3", "2/3", 0.019], ["Al", "4d", "1/3", "2/3", 0.3176], ["Cr", "4c", 0, 0, 0.1505], ["O", "6f", 0.3191, 0, 0.25], ["O", "12g", 0.0279, 0.3724, 0.9179]], "relaxed_in": "r²SCAN+U (U = 1 eV on Cr)", "starting_structure": "a calculated one from the Alexandria database", "slab": {"atoms": 300, "thickness_A": 20.0, "surface_cell": {"a": 9.68, "b": 14.02, "gamma": 99.9}}}, "ground_state": {"method": "r²SCAN+U", "program": "dft", "energy_above_hull_meV_per_atom": 16, "magnetic_order": "antiferromagnetic"}, "run_times": {"this_property": ["The learned potential PET-OMat, first guess at the structure, which DFT may not use (60 atoms): 14 s on 4 vCPUs (Intel Xeon).", "The learned potential PET-OMat, screening and relaxations of candidate slabs, 6 runs: from 9 s (at most 96 atoms) to 8.8 min (at most 200 atoms, 8 faces) on 16 vCPUs, summing to 18 min.", "r²SCAN+U single point, 16 runs (spin-polarised): from 10 s (60 atoms, 6 k-points, cell with vacuum) to 12 min (300 atoms, 6 k-points, cell with vacuum) on 16 vCPUs, summing to 38 min.", "r²SCAN+U relaxation in a fixed cell, 8 runs (spin-polarised, cell with vacuum): from 49 s (120 atoms, 8 k-points, 4 steps) to 15 min (300 atoms, 4 k-points, 5 steps) on 16 vCPUs, summing to 29 min.", "r²SCAN+U single point with band energies, 6 runs (spin-polarised): from 6 s (60 atoms, 12 k-points, bands at 1 k-point) to 27 min (300 atoms, 6 k-points, bands at 14 k-points, cell with vacuum) on 16 vCPUs, summing to 44 min.", "HSE06 single point with band energies (60 atoms, 12 k-points, bands at 6 k-points, spin-polarised): 2.4 min on 32 vCPUs (Intel Xeon).", "HSE06 single point, 4 runs (spin-polarised, cell with vacuum): from 80 s (60 atoms, 6 k-points) to 9.6 min (180 atoms, 2 k-points) on 16 vCPUs, summing to 18 min.", "Together these used 41 vCPU-hours.", "These runs were for 4 cuts of its faces together."]}}